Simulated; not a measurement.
{"formula": "Li2CaZrF8", "space_group": "I-4", "property": "Bader charges", "method": {"name": "r²SCAN, with Bader's analysis of the density", "program": "our DFT code", "known_error": "In our tests on over 100 crystals, our DFT code's and VASP's mean charges of an element differed by 0.01 e in the median, and by about 0.3 e at most, in perchlorates, where our DFT code's match a calculation with all the electrons."}, "notes": ["A Bader charge is not an oxidation state: in a salt it's usually smaller, and in an alloy it also counts how the atoms share the space.", "Our own script averages the atoms' charges, and gives any maximum of the density on a bond between two like atoms of a non-metal or metalloid to those atoms.", "The remaining notes are on the crystal's structure and ground state.", "The gap of a halide in r²SCAN is typically 25 to 35% too narrow, by our tests."], "structure": {"cell": {"a": 5.098, "c": 10.529}, "sites": [["Li", "2a", 0, 0, 0], ["Li", "2c", 0, 0.5, 0.25], ["Ca", "2b", 0, 0, 0.5], ["Zr", "2d", 0, 0.5, 0.75], ["F", "8g", 0.1478, 0.2864, 0.9114], ["F", "8g", 0.1831, 0.7849, 0.321]], "relaxed_in": "r²SCAN", "starting_structure": "a calculated one, made by putting other elements into a structure from the Materials Project or the Crystallography Open Database and relaxing it with the learned potential PET-OMat"}, "values": {"mean_charges_e": {"Li": 0.92, "Ca": 1.7, "Zr": 2.9, "F": -0.8}, "mean_basin_volumes_Å3": {"Li": 3.1, "Ca": 11.0, "Zr": 9.3, "F": 13.8}}, "ground_state": {"method": "r²SCAN", "program": "our DFT code", "energy_above_hull_meV_per_atom": 0, "magnetic_order": "none"}, "run_times": {"this_property": ["Our DFT code, r²SCAN single point with Bader charges (12 atoms, 300 k-points): 15 s on 4 vCPUs (Intel Xeon)."]}}